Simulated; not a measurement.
{"formula": "Hf5Rh3", "space_group": "P4/mmm", "property": "optical response and colour of a metal", "method": {"name": "r²SCAN", "program": "dft", "known_error": "In our tests on 21 metals, its reflectance near 633 nm missed the measured one by 4 percentage points in the median, but by 19 to 28 in copper, TiN and AuAl₂, and in an earlier test by 38 in VN."}, "notes": ["The spectrum is that of independent particles, without local fields or spin–orbit coupling. The free electrons' damping isn't calculated, but taken as 0.1 eV. The transitions between bands are smeared by 0.1 eV, and their lifetimes, which would smooth peaks and dips, are left out.", "A reflectance is a flat surface's at normal incidence, and the colour is that of its mirror reflection in daylight. They and ε are means over polarisations. The film is free-standing and has that mean ε, and the sunlight is AM1.5G. The sphere is far smaller than the wavelength, and a value for a range is a mean over photon energy.", "The lowest plasmon is taken as the first energy at which ε₁ rises through zero with an ε₂ under 2, or under 5 if that zero is sharp. The strongest peak of energy loss can lie far higher. Over 8 eV ε₁ often grazes zero, so the plasmon can be many eV wide, and another zero could have counted. Its energy hasn't been tested against measurement."], "structure": {"cell": {"a": 3.265, "c": 13.723}, "sites": [["Hf", "1a", 0, 0, 0], ["Hf", "2g", 0, 0, 0.2363], ["Hf", "2h", 0.5, 0.5, 0.3813], ["Rh", "1b", 0, 0, 0.5], ["Rh", "2h", 0.5, 0.5, 0.1125]], "relaxed_in": "r²SCAN", "starting_structure": "a calculated one from the Alexandria database"}, "values": {"unscreened_plasma_energy_of_free_electrons_eV": 4.12, "least_unscreened_plasma_energy_over_polarisations_eV": 2.78, "polarisation_of_plasmon_and_onset": "across c", "lowest_plasmon_eV": 12.98, "interband_onset_eV": null, "reflectance_percent": {"450 nm": 46, "550 nm": 55, "633 nm": 53, "650 nm": 54}, "permittivity_at_633_nm": {"ε1": 0.21, "ε2": 20}, "interband_ε2": {"0.5 eV": 59, "0.75 eV": 40, "1 eV": 33, "1.25 eV": 32, "1.5 eV": 29, "2 eV": 20, "3 eV": 13, "5 eV": 10}, "colour_CIELAB": {"L*": 78, "a*": -1, "b*": 7, "C*": 7}, "sunlight_absorbed_by_an_opaque_piece_percent": 42, "daylight_through_a_10_nm_film_percent": 25, "width_of_hyperbolic_range_eV": 0.0, "absorption_of_a_small_sphere_in_water_um2_per_um3": {"400 to 700 nm": 16, "700 to 1350 nm": 4.9}, "mean_interband_ε2_from_800_to_2500_nm": 36}, "ground_state": {"method": "r²SCAN", "program": "dft", "energy_above_hull_meV_per_atom": 5, "magnetic_order": "none"}, "notes_on_the_results": {"notes": ["The free electrons' plasma energy is 4.12 eV (4.6 across c and 2.8 along c). The plasmon is given for light polarised across c, where the crystal conducts best. That polarisation's ε₁ first rises through zero at 1.93 eV, but with an ε₂ of 19 that is too damped to count as a plasmon. The lowest zero that is sharp, or has little loss, is the plasmon at 12.98 eV.", "Up to 8 eV, the mean ε₂ of the transitions between bands has a local peak of 16 at 4.6 eV. For light polarised across c, the ε₂ of the transitions between bands is already over 1 at 0.3 eV, the lowest energy that is looked at, so no onset is given. A clear window, in which it stays under 1 just above the plasmon, is looked for only where the plasmon lies under 5 eV.", "At 633 nm, depending on the polarisation, it reflects 53% across c and 55% along c, a contrast of 3 points by the unrounded values.", "The absorption of a small sphere of it in water has no strong, clear peak between 0.5 and 5 eV, but rises to 52 μm² per μm³ by 5 eV. The sphere's plasmon needs ε₁ near −3.5 and a small ε₂.", "From 0.84 eV to 1.45 eV, ε₁ is negative for one polarisation and positive for another, and that is the widest of several such stretches. But to count as hyperbolic it has to be larger in size than ε₂ in both, and no such range is 0.05 eV wide. Within that stretch it comes nearest at 1.08 eV, where ε is −7.4 + 33i across c and 7.5 + 33i along c."]}, "run_times": {"this_property": ["r²SCAN single point with independent-particle optics (8 atoms, 392 k-points, 179 bands, k·p interpolation between the k-points): 2.5 min on 4 vCPUs (AMD EPYC)."]}}